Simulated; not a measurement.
{"formula": "TaTe4", "space_group": "P4/mcc", "property": "relaxed structure and formation energy", "method": {"name": "r²SCAN+rVV10", "program": "dft", "known_error": "On compounds with a large volume per atom in our tests, it missed measured formation enthalpies by 0.06 eV per atom and volumes by 1.7% on average. Its competing phases and elements may have used any of our builds. Put on one zero, their energies agreed within 0.13 meV per atom in nine of ten, but about one magnetic run in fifty ended in another state."}, "notes": ["A learned potential took the relaxation's first steps, and DFT finished it. No distortion of lower symmetry was looked for, except any that an order of spins or orbitals brings, so the crystal may be unstable against one.", "The values with spin–orbit coupling rest on a further run, with no atom moved. All the others leave it out.", "The hull is built from a list of measured and predicted phases of these elements, in the same method. Most of those were relaxed by a learned potential and then loosely by DFT, which in a few left the potential's cell as it was.", "In our tests the cohesive energies of 22 transition metals missed by 0.4 eV per atom on average, and a compound carries its elements' errors in proportion.", "The states at the Fermi level are averaged over about 0.1 eV.", "The formation energy is relative to bcc Ta and trigonal Te.", "A real form can lie above another if it is made at high pressure or temperature. DFT can also misrank two forms, as r²SCAN puts rutile above anatase, and hcp Co above bcc."], "structure": {"cell": {"a": 6.551, "c": 6.859}, "sites": [["Ta", "2a", 0, 0, 0.25], ["Te", "8m", 0.1419, 0.3243, 0]], "relaxed_in": "r²SCAN+rVV10", "before_relaxation": {"source": "a calculated one from the Materials Project", "space_group": "P4/mcc", "cell": {"a": 6.631, "c": 6.93}, "sites": [["Ta", "2a", 0, 0, 0.25], ["Te", "8m", 0.1378, 0.3208, 0]]}}, "values": {"formation_energy_eV_per_atom": -0.28, "energy_above_hull_meV_per_atom": 17, "cohesive_energy_eV_per_atom": 3.95, "band_gap_eV": 0.0, "states_at_fermi_level_per_eV_per_atom": 0.28, "unenhanced_sommerfeld_coefficient_mJ_per_K2_per_mol_of_atoms": 0.65, "density_g_per_cm3": 7.8, "volume_Å3_per_atom": 29.44, "magnetic_order": "none", "formation_energy_with_spin_orbit_eV_per_atom": -0.273, "band_gap_with_spin_orbit_eV": 0.0, "states_at_fermi_level_with_spin_orbit_per_eV_per_atom": 0.29, "dimensions_of_bonding": 3, "is_polar": false, "nearest_neighbours_Å": {"Ta–Te": 2.88}, "neighbours": {"Ta": "8 Te at 2.88 Å and 2 Ta at 3.43 Å [TaTe₈ square antiprism]", "Te": "2 Ta at 2.88 Å and 3 Te (1 at 2.96 and 2 at 3.28 Å)"}, "lowest_mixture_of_other_formulas": [{"formula": "TaTe3", "space_group": "P2_1/m", "share_of_atoms": 0.8, "formation_energy_eV_per_atom": -0.345, "structure_is_by_analogy": true}, {"formula": "Te", "share_of_atoms": 0.2}], "energy_above_that_mixture_meV_per_atom": -4}, "measured": ["Measured: band gap 0 eV (metallic, no gap).", "Measured on TaTe4 (P4cc): volume 28.89 Å³/atom (diffraction)."], "notes_on_the_results": {"notes": ["Through its 8 Te, Ta shares faces with 2 Ta.", "The crystal lies 17 meV per atom above another structure of this formula, one from the Materials Project in space group P4/ncc. That structure has a formation energy of −0.297 eV per atom and 29.6 Å³ per atom, and is listed with 60 atoms in its primitive cell. On its own mesh of k-points, that structure's gap is zero in r²SCAN+rVV10. The Materials Project or the COD lists a sample in that space group.", "The relaxed crystal is itself among the listed phases, one from the Materials Project, and the Materials Project or the COD lists a sample in its space group.", "No lower state came from starting with parallel or opposed spins.", "Its electrons could fill whole bands, but these overlap the next by at least 0.90 eV."]}, "run_times": {"relaxation_and_ground_state": ["r²SCAN+rVV10 single point, 10 runs: from 8 s (10 atoms, 36 k-points, spin-polarised) to 28 s (20 atoms, 4×4×4 k-mesh, spin-polarised, light settings) on 4 vCPUs, summing to 2.6 min.", "r²SCAN+rVV10 single point, 2 runs (20 atoms, spin-polarised, light settings): 6 s (54 k-points) and 8 s (64 k-points) on 16 vCPUs (AMD EPYC).", "r²SCAN+rVV10 relaxation (10 atoms, 128 k-points, 6 steps): 24 s on 4 vCPUs (Intel Xeon 6975P-C).", "r²SCAN+rVV10 single point with band energies (10 atoms, 150 k-points, bands at 98 k-points): 30 s on 4 vCPUs (Intel Xeon 6975P-C).", "r²SCAN+rVV10 single point with density of states (10 atoms, 5×5×5 k-mesh, 10×10×10 k-mesh for the density of states): 15 s on 4 vCPUs (AMD EPYC 9R45).", "r²SCAN+rVV10+SOC single point with density of states (10 atoms, 5×5×5 k-mesh, 10×10×10 k-mesh for the density of states): 24 s on 16 vCPUs (AMD EPYC).", "Together these used 25 vCPU-minutes."]}}